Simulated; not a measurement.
{"formula": "MgAs2S4", "space_group": "C2/m", "property": "band gap", "method": {"name": "HSE06, without phonons or spin–orbit coupling, but for the values that name the coupling", "program": "dft", "known_error": "In our tests on 150 semiconductors to which it gave 1 to 4 eV, HSE06 missed the measured gap by 0.3 eV on average, and was up to about 1 eV too narrow in ionic ones."}, "notes": ["HSE06's band edges were sought on its k-mesh, at points where the ground state's bands lie at or near their edges, and where its own levels pointed to a narrower gap. So a place that symmetry doesn't fix is usually taken from those bands, and is only rough.", "Coordinates of k are in the reciprocal axes of the conventional cell."], "values": {"band_gap_eV": 1.07, "gap_type": "indirect, but nearly direct", "valence_top_at": "near k = (0, 0.07, 0)", "conduction_bottom_at": "Γ", "least_direct_gap_eV": 1.08, "least_direct_gap_at": "Γ", "band_gap_with_spin_orbit_eV": 1.07}, "structure": {"cell": {"a": 15.649, "b": 3.544, "c": 5.628, "beta": 103.86}, "sites": [["Mg", "2a", 0, 0, 0], ["As", "4i", 0.3111, 0, 0.8886], ["S", "4i", 0.1486, 0, 0.341], ["S", "4i", 0.4248, 0, 0.2056]], "relaxed_in": "r²SCAN+rVV10", "starting_structure": "a calculated one from the Alexandria database"}, "ground_state": {"method": "r²SCAN+rVV10", "program": "dft", "energy_above_hull_meV_per_atom": 53, "band_gap_eV": 0.65, "magnetic_order": "none"}, "notes_on_the_results": {"notes": ["At their nearest, the two edges' k-points lie 0.12 Å⁻¹ apart.", "Spin–orbit coupling doesn't change the gap in r²SCAN on this structure, and so is taken not to change HSE06's."]}, "run_times": {"this_property": ["HSE06 single point with band energies (7 atoms, 135 k-points, bands at 6 k-points): 23 s on 16 vCPUs (AMD EPYC).", "r²SCAN single point, 2 runs (7 atoms): 7 s (64 k-points) and 14 s (288 k-points) on 4 vCPUs (AMD EPYC).", "r²SCAN single point with band energies (7 atoms, 150 k-points, bands at 241 k-points): 8 s on 16 vCPUs (AMD EPYC).", "r²SCAN single point with band energies, 3 runs (7 atoms, 150 k-points, bands at 15 k-points): 7 to 11 s each on 4 vCPUs (AMD EPYC), summing to 26 s.", "r²SCAN+SOC single point with band energies (7 atoms, 135 k-points, with a search for the band edges over many further k-points): 11 s on 16 vCPUs (AMD EPYC).", "Together these used 14 vCPU-minutes.", "Of these, the runs added for a study of the band edges with spin–orbit coupling (methods run: r²SCAN, r²SCAN+SOC) used 8.2 vCPU-minutes.", "A calculation may also rest on runs that weren't added for it."]}}